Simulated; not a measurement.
{"formula": "La0.2Bi1.8Sn2O7", "space_group": "Fd-3m", "property": "random alloy", "of": {"alloy": "(La1-xBix)2Sn2O7", "x": 0.9}, "method": {"name": "r²SCAN on a special quasirandom cell of 110 atoms, at 0 K and without the entropy of mixing; the gap is HSE06's without spin–orbit coupling, self-consistent on one k-point, plus what a dense mesh adds in the end members, and with degenerate band edges averaged", "program": "The DFT code, and icet 4.0 for the arrangement", "known_error": "In our tests on 56 compounds of Tl, Pb or Bi, HSE06 without spin–orbit coupling missed the measured gap by 0.5 eV on average, and was usually too wide."}, "notes": ["In our tests two codes' mixing energies differed by up to 1.3 meV per atom, which here would be 0.08 eV in the interaction parameter.", "The cell holds only 2 La atoms, so it is a rough stand-in for a random alloy.", "The distances are means over each shared site's 8 nearest atoms in the structure that is given, and leave out any bond that the cell has formed since."], "caution": "Some of these results are doubtful; see the notes after them.", "structure": {"origin_choice": 2, "cell": {"a": 10.723}, "sites": [[{"La": 0.1, "Bi": 0.9}, "16c", 0, 0, 0], ["Sn", "16d", 0.5, 0.5, 0.5], ["O", "8a", 0.125, 0.125, 0.125], ["O", "48f", 0.4239, 0.125, 0.125]], "relaxed_in": "r²SCAN", "starting_structure": "one between the relaxed La2Sn2O7 and Bi2Sn2O7, both begun in the structure of La2Sn2O7, which is a calculated one from the Materials Project"}, "values": {"band_gap_eV": 4.04, "band_gap_with_spin_orbit_eV": 3.6, "gap_type": "indirect", "valence_top_at": "X", "conduction_bottom_at": "Γ", "least_direct_gap_eV": 4.5, "bowing_at_this_x_eV": null, "end_members_gaps_in_this_structure_eV": {"La2Sn2O7": 4.4, "Bi2Sn2O7": 3.83}, "mixing_energy_meV_per_atom": -19.0, "interaction_parameter_eV_per_shared_site": -1.159, "formation_energy_eV_per_atom": -1.751, "density_g_per_cm3": 8.12, "volume_Å3_per_atom": 14.01, "volume_above_vegards_law_percent": 2.5, "mean_lengths_of_the_given_structures_bonds_Å": {"La–O": 2.56, "Bi–O": 2.59}}, "ground_state": {"method": "r²SCAN", "program": "dft", "energy_above_hull_meV_per_atom": 1}, "notes_on_the_results": {"notes": ["The cell didn't keep the structure that is given, since the atoms of one kind of site moved 0.35 Å together, so its values are those of a distorted form.", "The gap lies 0.1 eV above the line between the end members', which may come from a distortion that they weren't free to make, or from so small a cell's lack of the clusters that would narrow it.", "The gap with spin–orbit coupling is HSE06's, less the 0.44 eV that the coupling takes from r²SCAN's gap in this cell.", "The bowing has no value, since the cell left the end members' symmetry. Taken as they stand, the gaps would give −1.36 eV.", "That figure is of the gap from X to Γ, which is 4.73 eV in La2Sn2O7 and 3.83 in Bi2Sn2O7.", "By a learned potential, Bi2Sn2O7 would distort in this structure and gain 19 meV per atom. Its energy and volume leave that out, while the alloy's cell was free to distort, so the mixing energy may be too low, and the departure from Vegard's law may be the distortion's.", "Among measured and predicted phases the hull is of Bi2Sn2O7 (Cc) and La2Sn2O7 (Fd-3m), and lies 20 meV per atom below the end members in this structure, from which the mixing energy is taken.", "The structure is the supercell's average, in La2Sn2O7's symmetry, and the atoms lie up to 0.40 Å from its sites. A learned potential took the relaxation's first steps, and DFT finished it.", "The formation energy is relative to rhombohedral Bi, double hcp La, grey Sn and O₂ molecules."]}, "run_times": {"this_property": ["r²SCAN single point, 3 runs (22 atoms): from 4 s (3×3×3 k-mesh) to 11 s (5×5×5 k-mesh) on 4 vCPUs, summing to 21 s.", "r²SCAN relaxation (22 atoms, 3×3×3 k-mesh, 5 steps): 12 s on 4 vCPUs (Intel Xeon Platinum 8488C).", "r²SCAN single point with band energies, 2 runs (22 atoms, 3×3×3 k-mesh): 5 s (bands at 2 k-points) and 10 s (bands at 20 k-points) on 4 vCPUs (AMD EPYC).", "r²SCAN+SOC single point with band energies (22 atoms, 3×3×3 k-mesh, bands at 5 k-points): 9 s on 16 vCPUs (AMD EPYC).", "The learned potential PET-MAD, first guess at the structure, which DFT may not use (22 atoms): 15 s on 4 vCPUs (AMD EPYC).", "r²SCAN single point, 5 runs (22 atoms): from 12 s (3×3×3 k-mesh, spin-polarised) to 18 s (40 k-points) on 4 vCPUs (AMD EPYC), summing to 73 s.", "r²SCAN relaxation, 3 runs (22 atoms, 3×3×3 k-mesh): from 9 s (2 steps) to 13 s (6 steps) on 4 vCPUs (AMD EPYC), summing to 34 s.", "r²SCAN relaxation (110 atoms, 2×2×2 k-mesh, 9 steps): 2.4 min on 16 vCPUs (AMD EPYC).", "r²SCAN single point with band energies, 5 runs (22 atoms): from 8 s (5 k-points, bands at 3 k-points) to 16 s (3×3×3 k-mesh, bands at 21 k-points) on 4 vCPUs (AMD EPYC), summing to 51 s.", "r²SCAN single point with band energies (110 atoms, 1 k-point, bands at 8 k-points): 30 s on 16 vCPUs (AMD EPYC).", "The learned potential PET-MAD, relaxations of the shaken end members, with the choice of their supercell (110 atoms): 2.4 min on 4 vCPUs (AMD EPYC).", "HSE06 single point with band energies, 4 runs (22 atoms, bands at 3 k-points): from 16 s (16 k-points) to 33 s (5 k-points) on 16 vCPUs (AMD EPYC), summing to 97 s.", "icet and the learned potential PET-MAD, search for a special quasirandom structure, and its relaxation to start DFT from (110 atoms): 66 s on 4 vCPUs (Intel Xeon).", "r²SCAN+SOC single point with band energies, 2 runs (22 atoms, 5 k-points, bands at 3 k-points): 22 s each on 4 vCPUs (AMD EPYC).", "r²SCAN+SOC single point with band energies (110 atoms, 1 k-point, bands at 2 k-points): 75 s on 16 vCPUs (AMD EPYC).", "HSE06 single point with unfolded bands (110 atoms, 1 k-point, bands at 3 k-points): 39 min on 16 vCPUs (AMD EPYC).", "Together these used 13 vCPU-hours.", "Of these, the runs added for a random alloy's supercell (methods run: r²SCAN, a learned potential, HSE06, r²SCAN+SOC) used 13 vCPU-hours.", "A calculation may also rest on runs that weren't added for it.", "Its runs, timed or not, include those on its pure end members."]}}